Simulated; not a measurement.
{"formula": "Mg2TaIr3", "space_group": "Cmmm", "property": "Mössbauer parameters", "of": {"nucleus": "193Ir"}, "method": {"name": "r²SCAN", "program": "dft", "known_error": "These runs use's own PAW data, which differ from the ground state's."}, "notes": ["Spin–orbit coupling is left out, which can move the gradients at and beside Ta and Ir. In our tests it moved some heavy elements' by next to nothing, and Bi's in Bi₂Se₃ by over half.", "Where the asymmetry is near 1, the signs and Vzz's axis say little.", "The line was fitted to shifts from −2.26 to +0.26 mm/s, so one outside that range may be further off."], "structure": {"cell": {"a": 4.432, "b": 13.288, "c": 6.209}, "sites": [["Mg", "2a", 0, 0, 0], ["Mg", "2d", 0, 0, 0.5], ["Mg", "4i", 0, 0.333, 0], ["Ta", "4j", 0, 0.339, 0.5], ["Ir", "4l", 0, 0.5, 0.2514], ["Ir", "8n", 0, 0.1695, 0.2578]], "relaxed_in": "r²SCAN", "starting_structure": "a calculated one from the Alexandria database"}, "values": {"sites": {"Ir1": {"isomer_shift_mm_per_s": 0.26, "quadrupole_splitting_mm_per_s": 1.42, "Vzz_1e21_V_per_m2": 8.02, "asymmetry": 0.97}, "Ir2": {"isomer_shift_mm_per_s": 0.33, "quadrupole_splitting_mm_per_s": -0.75, "Vzz_1e21_V_per_m2": -4.73, "asymmetry": 0.41, "Vzz_axis": "at 56° to its shortest bond (to Ta)"}}, "mean_isomer_shift_mm_per_s": 0.3}, "ground_state": {"method": "r²SCAN", "program": "dft", "energy_above_hull_meV_per_atom": 0, "magnetic_order": "none"}, "notes_on_the_results": {"notes": ["The parameters are for atoms at rest. Velocities are for the γ ray of 73 keV. The splitting has the sign of eQVzz, for the ground level's tabulated quadrupole moment Q of +751 mb (Stone, IAEA, INDC(NDS)-0833, 2021). A site's number counts its element's sites in the structure's order.", "At Ir1 the asymmetry is so near 1 that the quadrupole splitting and Vzz have no sign.", "By Löwdin's projections in the DFT code, Ir1's d orbitals hold 8.33 electrons, and dxy + dx²−y² − (dxz + dyz)/2 − dz² is −0.02, with z along the axis of Vzz; Ir2's d orbitals hold 8.25 electrons, and dxy + dx²−y² − (dxz + dyz)/2 − dz² is −0.07, with z along the axis of Vzz. These counts move charge from anions to cations, so they compare only between sites with like neighbours, and to about 0.03 electron. A positive imbalance makes Vzz more positive, but uneven p orbitals, which aren't counted, often outweigh it.", "The isomer shift is against Ir metal, from the density at the nucleus by a straight line that is fitted to the measured shifts of 7 sites. So few sites make the known error itself unsure, and five of them are complex ions, which we calculated in salts of our own choice."]}, "run_times": {"this_property": ["r²SCAN single point with electric field gradients (12 atoms, 1,050 k-points): 4.2 min on 4 vCPUs (Intel Xeon).", "r²SCAN single point with electric field gradients on a coarser k-mesh as a check (12 atoms, 480 k-points): 70 s on 4 vCPUs (Intel Xeon).", "r²SCAN single point (12 atoms, 480 k-points): 37 s on 4 vCPUs (AMD EPYC).", "Together these used 24 vCPU-minutes."]}}